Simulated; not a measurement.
{"film": "amorphous Ga–Zn oxide (Ga:Zn = 1:5)", "defect": "one added H", "method": "Plane-wave PAW DFT in VASP 6.6.1, with the potentials In_d, Ga_d_GW, Zn, O and H, at 450 eV, in a periodic amorphous cell of about 72 metal atoms, made self-consistent at the one k-point (¼, ¼, ¼). Each run begins with a rough one in PBEsol, which in a charged cell gives a BRMIX warning, as it starts from neutral atoms. Every run is a single point at a structure that r²SCAN relaxed in our DFT code, in a cell that a learned potential had quenched. A defect's structure is a minimum from a search about one site. It needn't be the lowest there, nor its charge the stable one. The cell has one defect for about 100 O, and a uniform background cancels any charge. Its O are matched to the perfect film's by the least movement, which also names any vacant site, and a distance from the defect is from the nearest of that site and its H. r²SCAN and LAK are meta-GGAs, and HSE06 is a screened hybrid. A quadrupole coupling, as NMR sees it, is C_Q = eQV_zz/h, where V_zz is the largest principal value in size of the electric field gradient at the nucleus, with the atoms at rest and no spin. η is that tensor's asymmetry, from 0 to 1, and near 1 the sign of C_Q means little. Q is 2.85783 for ²H, −25.58 for ¹⁷O, 772 for ¹¹⁵In, 107 for ⁷¹Ga and 122 for ⁶⁷Zn, in mb (Pyykkö, Mol. Phys. 116, 1328, 2018), the last good to 8%. The cores are frozen, so their polarisation is left out. The atoms described are any H, any hydroxyl's O, the nearest metal to any H on metal and, where electrons are trapped, the nearby metal or pair of metals whose spheres gain most s electrons in r²SCAN. Beside an H, those must also match the metals that hold the electrons in our DFT code. If that leaves no O or no metal, the most changed one is added, which is that within 4 Å whose 1s level the defect moves most, up or down. In, Ga and Zn count as bonded to O within 2.65, 2.35 and 2.5 Å, and to H within 2.45, 2.2 and 2.25, and H to O within 1.3.", "film's_making": "The film is modelled by 7 cubic, periodic and stoichiometric cells of 150 atoms, with no surface and no hydrogen of their own. A learned potential cooled each from a melt, at 30 K/ps from 1,900 to 700 K, at no pressure. Most compositions were cooled more slowly, but those like this one then tend to crystallise. 1 more of this film's cells was dropped for beginning to crystallise. r²SCAN relaxed the cells to zero pressure, though a cube keeps a shear stress of about 1 GPa, and aged them: it put a vacancy (neutral, and +2) or a proton at each O, or a hydride beside each metal atom, relaxed, undid that and relaxed again, and kept any form that was over 0.04 eV lower with no O–O or metal–metal bond. A wider search can still find lower ones. A sputtered or ALD film isn't made so, and its structure may differ.", "known_errors": "Against PySCF's r²SCAN with all electrons in 11 small molecules, the gradients at In, Ga and Zn were on average 10 to 12% too small with the usual potentials, and 2 to 4% with semicore ones, which free the next s and p shells. With either they were about 4% too small at O, and 3% too large at H. In four cells of amorphous InGaZnO₄, semicore potentials raised In's by 10%, Ga's by 9% and Zn's by 4%. No value here is corrected for that. In five defects' cells with the usual potentials, a cutoff of 600 eV or four k-points moved an element's in r²SCAN by under 1% on average. No larger cell was tried, and no second code has repeated a film.", "lab_check": "Against seven measured couplings of Zn, Ga and O in crystalline oxides and hydroxides, r²SCAN's median miss was 20%, which misses our bar of 15%, LAK's 20% and HSE06's 18%. r²SCAN's were 20 to 26% too small at three Ga, 43% at the one Zn, and up to 17% too large at three O. With semicore potentials, which we tried afterwards, its median miss was 18%. We found none at In or H, or in a film.", "series": "Quadrupole couplings: added H atoms in amorphous Ga–Zn oxide (Ga:Zn = 1:5)", "cell": {"name": "cell 2, site 83", "atoms_with_no_defect": "Ga12 Zn60 O78", "side_Å": 12.43, "film's_density_g/cm³": 5.27}, "charge": "+1", "hydrogen_is": "a hydroxyl", "atoms_within_4_Å_of_the_defect_or_described_below,_by_their_numbers_in_this_cell,_xyz_in_Å": "H 150: 0.00 0.00 0.00; O 89: -0.90 0.39 -0.11; O 83: 1.58 -0.84 0.51; Ga 9: -1.39 0.61 1.70; Zn 45: -1.02 2.11 -1.06; O 141: 0.16 1.31 2.36; Ga 3: 2.48 -0.45 -1.06; O 117: -0.57 -2.65 -0.87; Zn 32: 0.90 -2.67 0.46; O 93: -1.85 -1.18 1.95; Zn 53: -2.16 -2.20 0.16; O 91: 2.75 1.37 -0.66; O 96: 1.67 -0.67 -2.70; O 130: 0.17 3.37 -0.01; O 140: 0.41 2.36 -2.47; Zn 28: 2.33 -0.89 2.42; Zn 41: 0.38 0.58 -3.45; O 106: -1.26 -0.30 -3.29; Zn 25: -0.96 -2.10 -2.74; Zn 71: 1.68 3.07 -1.13; Zn 42: 0.63 3.10 1.93; Zn 37: 3.29 1.39 1.16; O 99: -2.89 1.94 -1.52; O 105: -2.80 1.76 1.97", "nuclei": [{"nucleus": "²H of atom 150", "is": "a hydroxyl's H", "neighbours_(and_how_many_O_each_metal_has)": "nearest O at 0.988 and 1.86 Å; its O has Ga at 1.89 Å (4 O), Zn at 1.96 Å (4 O)", "C_Q_MHz": {"r²SCAN": 0.229, "LAK": 0.228, "HSE06": 0.23}, "η": {"r²SCAN": 0.08, "LAK": 0.08, "HSE06": 0.08}}, {"nucleus": "¹⁷O of atom 89", "is": "a hydroxyl's O", "neighbours_(and_how_many_O_each_metal_has)": "Ga at 1.89 Å (4 O), Zn at 1.96 Å (4 O); H at 0.988 Å", "from_the_defect_Å": 0.99, "in_the_perfect_film": "Ga at 1.83 Å (4 O), Zn at 1.93 Å (4 O), Zn at 1.94 Å (4 O)", "moved_from_there_Å": 1.21, "in_the_perfect_film_in_r²SCAN": {"C_Q_MHz": 4.85, "η": 0.41}, "C_Q_MHz": {"r²SCAN": -5.59, "LAK": -5.79, "HSE06": -5.67}, "η": {"r²SCAN": 0.84, "LAK": 0.76, "HSE06": 0.86}}, {"nucleus": "⁷¹Ga of atom 9", "is": "the most changed metal within 4 Å", "neighbours": "O at 1.82, 1.84, 1.88 and 1.89 Å; nearest metal Zn at 3.05 Å", "from_the_defect_Å": 2.28, "in_the_perfect_film": "O at 1.83, 1.84, 1.85 and 1.90 Å; nearest metal Zn at 3.13 Å", "moved_from_there_Å": 0.26, "in_the_perfect_film_in_r²SCAN": {"C_Q_MHz": -10.9, "η": 0.9}, "C_Q_MHz": {"r²SCAN": 17.7, "LAK": 17.8, "HSE06": 18.3}, "η": {"r²SCAN": 0.41, "LAK": 0.43, "HSE06": 0.43}}], "other_atoms_within_4_Å": {"columns": "the atom (and its neighbours), its distance from the defect in Å, C_Q in MHz in the perfect film in r²SCAN, the same here in r²SCAN, LAK and HSE06, and η here in r²SCAN", "rows": ["O 83 (GaZn2) 1.86 4.93 3.58 3.39 3.68 0.96", "Zn 45 (4 O) 2.57 28.8 19.4 19.6 19.7 0.85", "O 141 (GaZn2) 2.70 4.63 -4.37 -4.19 -4.51 0.91", "Ga 3 (4 O) 2.73 -13.5 12.8 12.8 13.5 0.85", "O 117 (Zn4) 2.85 -1.80 1.82 1.73 1.85 0.96", "Zn 32 (4 O) 2.86 9.6 6.6 6.6 6.7 0.77", "O 93 (GaZn3) 2.94 -2.90 -3.47 -3.31 -3.61 0.21", "Zn 53 (4 O) 3.09 -21.3 -22.6 -22.9 -23.5 0.46", "O 91 (GaZn3) 3.15 2.19 2.26 2.14 2.35 0.56", "O 96 (Ga2Zn) 3.24 5.34 5.38 5.01 5.60 0.49", "O 130 (Zn4) 3.38 -1.89 -1.58 -1.53 -1.58 0.83", "O 140 (GaZn3) 3.43 -2.74 -2.53 -2.46 -2.63 0.42", "Zn 28 (4 O) 3.47 -23.4 -24.4 -24.7 -25.4 0.60", "Zn 41 (4 O) 3.52 26.9 26.9 27.3 27.5 0.28", "O 106 (Zn3) 3.54 4.31 4.23 3.74 4.45 0.67", "Zn 25 (4 O) 3.58 -12.5 -15.9 -16.1 -16.7 0.67", "Zn 71 (4 O) 3.68 -25.2 -25.9 -26.1 -27.4 0.41", "Zn 42 (4 O) 3.71 -13.2 14.2 14.7 14.7 0.86", "Zn 37 (3 O) 3.76 49.5 49.2 49.8 50.0 0.68", "O 99 (Zn4) 3.80 -2.01 2.80 2.61 2.91 0.63", "O 105 (GaZn2) 3.85 6.02 5.50 5.19 5.67 0.40"]}, "run_times": ["r²SCAN ground state, with core levels and field gradients, in VASP, 2 runs (150 to 151 atoms): 385 to 541 s each on 16 vCPUs (AMD EPYC).", "LAK ground state, with core levels and field gradients, in VASP (151 atoms): 608 s on 16 vCPUs (AMD EPYC).", "HSE06 ground state, with core levels and field gradients, in VASP (151 atoms): 2,952 s on 16 vCPUs (Intel Xeon)."]}